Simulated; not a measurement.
{"formula": "AgBr2Cl", "space_group": "Cm", "property": "spin–orbit splittings at the band edges", "method": {"name": "r²SCAN with spin–orbit coupling", "program": "dft", "known_error": "In our tests on 11 semiconductors with no atom heavier than tellurium, r²SCAN's split-off energies were typically 5% under the measured ones (in Carrier and Wei, arXiv:cond-mat/0403409), while its gaps are usually too narrow, and its spin splittings have had only one test against measurement (Sakano et al., arXiv:1205.3005)."}, "notes": ["The bands, and so the gap, were made self-consistent with spin–orbit coupling, with no atom moved.", "Coordinates of k are in the reciprocal axes of the conventional cell."], "caution": "Some of these results are doubtful; see the notes after them.", "values": {"r²SCAN_gap_without_the_coupling_eV": 0.86, "r²SCAN_gap_with_the_coupling_eV": 0.85, "valence_top_at": "zone-boundary point k = (1, 0, −0.5)", "conduction_bottom_at": "zone-boundary point k = (1, 0, 0)", "valence_spin_splitting_meV": 0, "valence_spin_splitting_coefficient_α_eV_Å": 0.11, "conduction_spin_splitting_meV": 0, "conduction_spin_splitting_coefficient_α_eV_Å": 0.08}, "structure": {"cell": {"a": 7.114, "b": 3.987, "c": 7.461, "beta": 91.89}, "sites": [["Ag", "2a", 0, 0, 0], ["Br", "2a", 0.334, 0, 0.2246], ["Br", "2a", 0.4964, 0, 0.5201], ["Cl", "2a", 0.6651, 0, 0.8336]], "relaxed_in": "r²SCAN+rVV10", "starting_structure": "a calculated one from the Alexandria database"}, "ground_state": {"method": "r²SCAN+rVV10", "program": "dft", "energy_above_hull_meV_per_atom": 39, "magnetic_order": "none"}, "notes_on_the_results": {"notes": ["r²SCAN's gap with the coupling, 0.85 eV, is well under HSE06's with spin–orbit coupling, 1.70, which can make the spin splittings many times too large.", "Without the coupling, neither edge is a threefold level that lies clear of the other bands, so no split-off energy is given.", "Spins at the valence edge: the band's two branches lie within 1 meV of each other. Near the zone-boundary point k = (1, 0, −0.5) they part by 2αk, with a linear coefficient α of 0.11 eV Å along [0 1 0] and next to nothing across it. The spins keep mostly to one axis, roughly along [3 0 2]. Their component along it makes up 97% of their squared length, with each direction of k weighted by its splitting squared. Rashba's pattern makes up 52% of the spins' squared length, with the same weights.", "Spins at the conduction edge: the band's two branches lie within 1 meV of each other. Near the zone-boundary point k = (1, 0, 0) they part by 2αk, with a linear coefficient α of 0.08 eV Å along [0 1 0], under 0.05 along [2 0 1], and next to nothing at right angles to both. The spins mix Rashba's pattern with Dresselhaus's. Their component along any one axis makes up at most 77% of their squared length, with each direction of k weighted by its splitting squared. Rashba's pattern makes up 71% of the spins' squared length, with the same weights.", "The remaining notes are on the crystal's structure and ground state.", "At its size, the gap in r²SCAN+rVV10 is typically 20 to 40% too narrow, by our tests, and can be under half the real one."]}, "run_times": {"this_property": ["r²SCAN single point, 2 runs (4 atoms): 13 s (96 k-points) and 26 s (360 k-points) on 4 vCPUs (Intel Xeon).", "r²SCAN single point with band energies, 3 runs (4 atoms, 243 k-points): from 8 s (bands at 22 k-points) to 35 s (bands at 325 k-points) on 4 vCPUs (Intel Xeon), summing to 60 s.", "r²SCAN+SOC single point with band energies (4 atoms, 144 k-points, with a search for the band edges over many further k-points): 15 s on 16 vCPUs (Intel Xeon).", "Together these used 11 vCPU-minutes."]}}